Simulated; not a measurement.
{"formula": "Ti2VZnC", "space_group": "P4/mmm", "property": "Bader charges", "method": {"name": "r²SCAN, with Bader's analysis of the density", "program": "our DFT code", "known_error": "In our tests on over 100 crystals, our DFT code's and VASP's mean charges of an element differed by 0.01 e in the median, and by about 0.3 e at most, in perchlorates, where our DFT code's match a calculation with all the electrons."}, "notes": ["A Bader charge is not an oxidation state: in a salt it's usually smaller, and in an alloy it also counts how the atoms share the space.", "Our own script averages the atoms' charges, and gives any maximum of the density on a bond between two like atoms of a non-metal or metalloid to those atoms.", "Electrons between the atoms, as in an electride, count as an atom's unless the density has a maximum there.", "The remaining notes are on the crystal's structure and ground state.", "r²SCAN can give a metal moments that are too large, or that the real one lacks, and can choose the wrong order."], "caution": "The crystal's structure or ground state is in some doubt; see the notes after the results.", "values": {"mean_charges_e": {"Ti": 1.37, "V": 0.88, "Zn": -1.3, "C": -2.3}, "mean_basin_volumes_Å3": {"Ti": 10.8, "V": 12.4, "Zn": 21.7, "C": 13.1}}, "structure": {"cell": {"a": 4.157, "c": 3.975}, "sites": [["Ti", "2e", 0, 0.5, 0.5], ["V", "1a", 0, 0, 0], ["Zn", "1c", 0.5, 0.5, 0], ["C", "1b", 0, 0, 0.5]], "relaxed_in": "r²SCAN", "starting_structure": "a calculated one from the Alexandria database"}, "ground_state": {"method": "r²SCAN", "program": "our DFT code", "energy_above_hull_meV_per_atom": 65, "magnetic_order": "antiferromagnetic"}, "notes_on_the_results": {"notes": ["The remaining notes are on the crystal's structure and ground state.", "In its magnetic order, a distortion shifts atoms by up to 0.01 Å, which is averaged out in the structure that is given."]}, "run_times": {"this_property": ["Our DFT code, r²SCAN single point with Bader charges (20 atoms, 512 k-points, spin-polarised): 65 s on 16 vCPUs (AMD EPYC)."]}}